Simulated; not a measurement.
{"material": "amorphous Al₀.₈Ga₀.₂O₁.₅ on 4H-SiC", "family": "amorphous insulators on GaN and silicon carbide", "design": {"channel": "4H-SiC", "host": "Al", "guest": "Ga", "share": 0.2, "nitrogen": 0}, "what": "one periodic stack of amorphous Al₀.₈Ga₀.₂O₁.₅ and 4H-SiC(0001), with two interfaces", "formula": "Al37Ga9C120H24O81Si120", "method": "Quenched from the melt with the learned potential PET-MAD, and partly relaxed in r²SCAN with the channel's inner planes held. The barriers use this stack's line-up, HSE06 edges for the channel, and dielectric-dependent PBE0 edges for the vibrating glass. The channel is two mirrored halves, whose backs are capped with hydrogen and face each other across a gap.", "check_against_measurements": {"summary": "Barriers for holes were compared with 18 photoemission values from three groups, mostly of simple oxides on GaN. A change of insulator within one group's values was 0.63 eV off, against 1.03 eV for predicting no change, but among the metal oxides alone it was hardly better than predicting no change. Barriers for electrons failed the same check (1.6 eV off, no better than no change), and oxynitrides, the interface's own dipole and the other properties are unchecked.", "properties": {"barrier for holes": {"bar": "missed, with an error in a change of 0.63 eV, where 0.5 was allowed and predicting no change gives 1.03", "least_change_taken_as_resolved": "0.65 eV"}}, "failed": {"barrier for electrons": "an error in a change of 1.63 eV, against a bar of 0.50 and 1.60 for predicting no change"}}, "known_limit": "Against 12 measured cases on GaN and SiC, ten of this method's conduction edges were within about 0.8 eV, as often high as low. MgO's was about 3 eV too low, and that of an oxide of Al and Ti 1.5 eV too high. So a change in the barrier for electrons between insulators was no better than predicting none.", "caveats": ["By our own rule, a cell is partly crystallised if its cations' strongest Bragg peak is over half a perfect crystal's. Glassy ones have 0.15 to 0.4 of it, and some lie between.", "The hybrid's gaps of these glasses can miss those of real films by about 2 eV either way. Silica's is 9.9 eV against a measured 8.9 (Afanas'ev and Stesmans, 2000), and MgO's barriers on GaN are 2.3 eV for holes and 0.1 for electrons, against a measured 1.2 and 2.8 (Supardan and colleagues, 2019)."], "against_photoemission": "This very pair wasn't compared. In the check's Al₂O₃ on 4H-SiC, the insulator's conduction edge over the channel's valence edge is 0.82 eV below one group's measured value, and the barrier for holes is 0.71 eV above one group's measured value. This design may miss by another amount.", "quench_ps": 14.1, "partly_crystallised": false, "strongest_bragg_peak_of_the_cations": 0.208, "barriers_ev": {"electrons": 0.415, "holes": 3.049}, "r2scan_gap_at_one_k_point_ev": 2.671, "largest_force_left_ev_angstrom": 0.03, "structure_from_learned_potential": {"lattice_angstrom": [[9.228, 5.328, 0.0], [-9.228, 5.328, 0.0], [0.0, 0.0, 44.574]], "sites_fractional": [["Si", 0.0018, 0.4991, 0.6144], ["Si", 0.166, 0.832, 0.6162], ["Si", 0.9985, 0.0026, 0.6171], ["Si", 0.1665, 0.3304, 0.6148], ["Si", 0.332, 0.6666, 0.6147], ["Si", 0.3369, 0.1713, 0.6163], ["Si", 0.5031, 0.4999, 0.6142], ["Si", 0.6663, 0.8345, 0.6157], ["Si", 0.5, 0.0013, 0.6143], ["Si", 0.6681, 0.3351, 0.6145], ["Si", 0.8362, 0.6658, 0.6139], ["Si", 0.8326, 0.1624, 0.6154], ["C", 0.1669, 0.6673, 0.6004], ["C", 0.3323, 0.0011, 0.6021], ["C", 0.1687, 0.1662, 0.6015], ["C", 0.3339, 0.4996, 0.6015], ["C", 0.499, 0.8336, 0.6009], ["C", 0.5012, 0.3335, 0.6001], ["C", 0.6686, 0.6683, 0.6012], ["C", 0.8323, 0.9981, 0.6006], ["C", 0.6678, 0.1673, 0.6012], ["C", 0.8351, 0.4985, 0.6001], ["C", 0.0018, 0.8359, 0.6021], ["C", 0.0, 0.3312, 0.6013], ["Si", 0.1667, 0.6671, 0.5583], ["Si", 0.3326, 0.0002, 0.5589], ["Si", 0.1671, 0.1664, 0.5588], ["Si", 0.3332, 0.4997, 0.5586], ["Si", 0.4998, 0.8335, 0.5585], ["Si", 0.4999, 0.3332, 0.5582], ["Si", 0.6672, 0.6673, 0.5585], ["Si", 0.8331, 0.9993, 0.5586], ["Si", 0.667, 0.1668, 0.5585], ["Si", 0.8336, 0.4995, 0.5581], ["Si", 0.0005, 0.8343, 0.559], ["Si", 0.9998, 0.3326, 0.5586], ["C", 0.1667, 0.5, 0.5443], ["C", 0.3333, 0.8333, 0.5443], ["C", 0.1667, 1.0, 0.5443], ["C", 0.3333, 0.3333, 0.5443], ["C", 0.5, 0.6667, 0.5443], ["C", 0.5, 0.1667, 0.5443], ["C", 0.6667, 0.5, 0.5443], ["C", 0.8333, 0.8333, 0.5443], ["C", 0.6667, 1.0, 0.5443], ["C", 0.8333, 0.3333, 0.5443], ["C", 0.0, 0.6667, 0.5443], ["C", 0.0, 0.1667, 0.5443], ["Si", 0.1667, 0.5, 0.5018], ["Si", 0.3333, 0.8333, 0.5018], ["Si", 0.1667, 1.0, 0.5018], ["Si", 0.3333, 0.3333, 0.5018], ["Si", 0.5, 0.6667, 0.5018], ["Si", 0.5, 0.1667, 0.5018], ["Si", 0.6667, 0.5, 0.5018], ["Si", 0.8333, 0.8333, 0.5018], ["Si", 0.6667, 1.0, 0.5018], ["Si", 0.8333, 0.3333, 0.5018], ["Si", 0.0, 0.6667, 0.5018], ["Si", 0.0, 0.1667, 0.5018], ["C", 0.1667, 0.6667, 0.4877], ["C", 0.3333, 0.0, 0.4877], ["C", 0.1667, 0.1667, 0.4877], ["C", 0.3333, 0.5, 0.4877], ["C", 0.5, 0.8333, 0.4877], ["C", 0.5, 0.3333, 0.4877], ["C", 0.6667, 0.6667, 0.4877], ["C", 0.8333, 0.0, 0.4877], ["C", 0.6667, 0.1667, 0.4877], ["C", 0.8333, 0.5, 0.4877], ["C", 0.0, 0.8333, 0.4877], ["C", 0.0, 0.3333, 0.4877], ["Si", 0.1667, 0.6667, 0.4453], ["Si", 0.3333, 0.0, 0.4453], ["Si", 0.1667, 0.1667, 0.4453], ["Si", 0.3333, 0.5, 0.4453], ["Si", 0.5, 0.8333, 0.4453], ["Si", 0.5, 0.3333, 0.4453], ["Si", 0.6667, 0.6667, 0.4453], ["Si", 0.8333, 0.0, 0.4453], ["Si", 0.6667, 0.1667, 0.4453], ["Si", 0.8333, 0.5, 0.4453], ["Si", 0.0, 0.8333, 0.4453], ["Si", 0.0, 0.3333, 0.4453], ["C", 1.0, 0.5, 0.4313], ["C", 0.1667, 0.8333, 0.4313], ["C", 0.0, 0.0, 0.4313], ["C", 0.1667, 0.3333, 0.4313], ["C", 0.3333, 0.6667, 0.4313], ["C", 0.3333, 0.1667, 0.4313], ["C", 0.5, 0.5, 0.4313], ["C", 0.6667, 0.8333, 0.4313], ["C", 0.5, 1.0, 0.4313], ["C", 0.6667, 0.3333, 0.4313], ["C", 0.8333, 0.6667, 0.4313], ["C", 0.8333, 0.1667, 0.4313], ["Si", 1.0, 0.5, 0.3889], ["Si", 0.1667, 0.8333, 0.3889], ["Si", 0.0, 0.0, 0.3889], ["Si", 0.1667, 0.3333, 0.3889], ["Si", 0.3333, 0.6667, 0.3889], ["Si", 0.3333, 0.1667, 0.3889], ["Si", 0.5, 0.5, 0.3889], ["Si", 0.6667, 0.8333, 0.3889], ["Si", 0.5, 1.0, 0.3889], ["Si", 0.6667, 0.3333, 0.3889], ["Si", 0.8333, 0.6667, 0.3889], ["Si", 0.8333, 0.1667, 0.3889], ["C", 0.1667, 0.6667, 0.3747], ["C", 0.3333, 0.0, 0.3747], ["C", 0.1667, 0.1667, 0.3747], ["C", 0.3333, 0.5, 0.3747], ["C", 0.5, 0.8333, 0.3747], ["C", 0.5, 0.3333, 0.3747], ["C", 0.6667, 0.6667, 0.3747], ["C", 0.8333, 0.0, 0.3747], ["C", 0.6667, 0.1667, 0.3747], ["C", 0.8333, 0.5, 0.3747], ["C", 0.0, 0.8333, 0.3747], ["C", 0.0, 0.3333, 0.3747], ["H", 0.1667, 0.6667, 0.3507], ["H", 0.3333, 0.0, 0.3507], ["H", 0.1667, 0.1667, 0.3507], ["H", 0.3333, 0.5, 0.3507], ["H", 0.5, 0.8333, 0.3507], ["H", 0.5, 0.3333, 0.3507], ["H", 0.6667, 0.6667, 0.3507], ["H", 0.8333, 0.0, 0.3507], ["H", 0.6667, 0.1667, 0.3507], ["H", 0.8333, 0.5, 0.3507], ["H", 0.0, 0.8333, 0.3507], ["H", 0.0, 0.3333, 0.3507], ["Si", 0.9969, 0.5029, 0.0018], ["Si", 0.1699, 0.8333, 0.9997], ["Si", 0.0046, 0.0058, 0.0017], ["Si", 0.1632, 0.3373, 0.0016], ["Si", 0.3378, 0.6679, 0.9999], ["Si", 0.3395, 0.1734, 0.001], ["Si", 0.5013, 0.5025, 0.9996], ["Si", 0.6731, 0.8406, 0.9987], ["Si", 0.5072, 0.0019, 0.9977], ["Si", 0.6642, 0.3368, 0.998], ["Si", 0.835, 0.6773, 0.998], ["Si", 0.8351, 0.1724, 0.0005], ["C", 0.1704, 0.6677, 0.0144], ["C", 0.3383, 0.0033, 0.0125], ["C", 0.1703, 0.1726, 0.0144], ["C", 0.334, 0.5013, 0.0137], ["C", 0.5034, 0.8349, 0.0132], ["C", 0.5021, 0.3387, 0.0147], ["C", 0.6662, 0.6708, 0.0131], ["C", 0.8365, 0.0044, 0.0145], ["C", 0.6672, 0.1708, 0.0134], ["C", 0.8305, 0.506, 0.013], ["C", 0.0045, 0.8377, 0.0139], ["C", 0.9995, 0.3364, 0.0155], ["Si", 0.1677, 0.6671, 0.0566], ["Si", 0.3348, 0.0006, 0.0558], ["Si", 0.1672, 0.1676, 0.0569], ["Si", 0.3336, 0.5004, 0.0566], ["Si", 0.5008, 0.8338, 0.056], ["Si", 0.5009, 0.3345, 0.0566], ["Si", 0.6666, 0.6674, 0.0559], ["Si", 0.8333, 0.0003, 0.0566], ["Si", 0.6663, 0.1674, 0.0559], ["Si", 0.832, 0.5011, 0.0558], ["Si", 0.0005, 0.8335, 0.0563], ["Si", 0.9996, 0.3335, 0.0572], ["C", 0.1667, 0.5, 0.0705], ["C", 0.3333, 0.8333, 0.0705], ["C", 0.1667, 1.0, 0.0705], ["C", 0.3333, 0.3333, 0.0705], ["C", 0.5, 0.6667, 0.0705], ["C", 0.5, 0.1667, 0.0705], ["C", 0.6667, 0.5, 0.0705], ["C", 0.8333, 0.8333, 0.0705], ["C", 0.6667, 1.0, 0.0705], ["C", 0.8333, 0.3333, 0.0705], ["C", 0.0, 0.6667, 0.0705], ["C", 0.0, 0.1667, 0.0705], ["Si", 0.1667, 0.5, 0.113], ["Si", 0.3333, 0.8333, 0.113], ["Si", 0.1667, 1.0, 0.113], ["Si", 0.3333, 0.3333, 0.113], ["Si", 0.5, 0.6667, 0.113], ["Si", 0.5, 0.1667, 0.113], ["Si", 0.6667, 0.5, 0.113], ["Si", 0.8333, 0.8333, 0.113], ["Si", 0.6667, 1.0, 0.113], ["Si", 0.8333, 0.3333, 0.113], ["Si", 0.0, 0.6667, 0.113], ["Si", 0.0, 0.1667, 0.113], ["C", 0.1667, 0.6667, 0.1271], ["C", 0.3333, 0.0, 0.1271], ["C", 0.1667, 0.1667, 0.1271], ["C", 0.3333, 0.5, 0.1271], ["C", 0.5, 0.8333, 0.1271], ["C", 0.5, 0.3333, 0.1271], ["C", 0.6667, 0.6667, 0.1271], ["C", 0.8333, 0.0, 0.1271], ["C", 0.6667, 0.1667, 0.1271], ["C", 0.8333, 0.5, 0.1271], ["C", 0.0, 0.8333, 0.1271], ["C", 0.0, 0.3333, 0.1271], ["Si", 0.1667, 0.6667, 0.1695], ["Si", 0.3333, 0.0, 0.1695], ["Si", 0.1667, 0.1667, 0.1695], ["Si", 0.3333, 0.5, 0.1695], ["Si", 0.5, 0.8333, 0.1695], ["Si", 0.5, 0.3333, 0.1695], ["Si", 0.6667, 0.6667, 0.1695], ["Si", 0.8333, 0.0, 0.1695], ["Si", 0.6667, 0.1667, 0.1695], ["Si", 0.8333, 0.5, 0.1695], ["Si", 0.0, 0.8333, 0.1695], ["Si", 0.0, 0.3333, 0.1695], ["C", 1.0, 0.5, 0.1835], ["C", 0.1667, 0.8333, 0.1835], ["C", 0.0, 0.0, 0.1835], ["C", 0.1667, 0.3333, 0.1835], ["C", 0.3333, 0.6667, 0.1835], ["C", 0.3333, 0.1667, 0.1835], ["C", 0.5, 0.5, 0.1835], ["C", 0.6667, 0.8333, 0.1835], ["C", 0.5, 1.0, 0.1835], ["C", 0.6667, 0.3333, 0.1835], ["C", 0.8333, 0.6667, 0.1835], ["C", 0.8333, 0.1667, 0.1835], ["Si", 1.0, 0.5, 0.2259], ["Si", 0.1667, 0.8333, 0.2259], ["Si", 0.0, 0.0, 0.2259], ["Si", 0.1667, 0.3333, 0.2259], ["Si", 0.3333, 0.6667, 0.2259], ["Si", 0.3333, 0.1667, 0.2259], ["Si", 0.5, 0.5, 0.2259], ["Si", 0.6667, 0.8333, 0.2259], ["Si", 0.5, 1.0, 0.2259], ["Si", 0.6667, 0.3333, 0.2259], ["Si", 0.8333, 0.6667, 0.2259], ["Si", 0.8333, 0.1667, 0.2259], ["C", 0.1667, 0.6667, 0.2401], ["C", 0.3333, 0.0, 0.2401], ["C", 0.1667, 0.1667, 0.2401], ["C", 0.3333, 0.5, 0.2401], ["C", 0.5, 0.8333, 0.2401], ["C", 0.5, 0.3333, 0.2401], ["C", 0.6667, 0.6667, 0.2401], ["C", 0.8333, 0.0, 0.2401], ["C", 0.6667, 0.1667, 0.2401], ["C", 0.8333, 0.5, 0.2401], ["C", 0.0, 0.8333, 0.2401], ["C", 0.0, 0.3333, 0.2401], ["H", 0.1667, 0.6667, 0.2641], ["H", 0.3333, 0.0, 0.2641], ["H", 0.1667, 0.1667, 0.2641], ["H", 0.3333, 0.5, 0.2641], ["H", 0.5, 0.8333, 0.2641], ["H", 0.5, 0.3333, 0.2641], ["H", 0.6667, 0.6667, 0.2641], ["H", 0.8333, 0.0, 0.2641], ["H", 0.6667, 0.1667, 0.2641], ["H", 0.8333, 0.5, 0.2641], ["H", 0.0, 0.8333, 0.2641], ["H", 0.0, 0.3333, 0.2641], ["O", 0.0937, 0.7473, 0.8732], ["O", 0.9474, 0.1401, 0.8132], ["O", 0.4492, 0.2161, 0.7549], ["O", 0.3256, 0.6643, 0.6518], ["Al", 0.3241, 0.8266, 0.68], ["O", 0.9388, 0.8004, 0.9114], ["O", 0.2066, 0.2019, 0.8004], ["O", 0.855, 0.5799, 0.7001], ["Al", 0.369, 0.5524, 0.7974], ["O", 0.4989, 0.01, 0.6516], ["O", 0.408, 0.61, 0.9001], ["O", 0.8368, 0.1784, 0.8654], ["O", 0.701, 0.8693, 0.9615], ["O", 0.3681, 0.0085, 0.6977], ["Al", 0.1833, 0.1811, 0.9463], ["Al", 0.8269, 0.9789, 0.7402], ["Ga", 0.3662, 0.0315, 0.7378], ["Al", 0.9933, 0.162, 0.6761], ["Al", 0.1741, 0.7938, 0.7702], ["Al", 0.8689, 0.8759, 0.9414], ["Al", 0.5172, 0.1749, 0.6761], ["O", 0.4249, 0.6348, 0.8363], ["Al", 0.0049, 0.6467, 0.6736], ["O", 0.0029, 0.0879, 0.7557], ["Al", 0.1633, 0.4979, 0.6794], ["O", 0.1791, 0.4645, 0.8], ["O", 0.1495, 0.3336, 0.963], ["O", 0.9693, 0.3037, 0.9105], ["Ga", 0.0829, 0.1024, 0.8314], ["O", 0.6807, 0.1571, 0.8167], ["Ga", 0.3127, 0.3108, 0.6805], ["O", 0.9931, 0.8968, 0.8342], ["O", 0.7412, 0.6353, 0.8647], ["Al", 0.5066, 0.8486, 0.7691], ["O", 0.6737, 0.3305, 0.8602], ["Al", 0.1443, 0.866, 0.8414], ["O", 0.4889, 0.4948, 0.962], ["O", 0.018, 0.0229, 0.9643], ["O", 0.1647, 0.6615, 0.6949], ["Al", 0.7327, 0.3412, 0.8223], ["O", 0.493, 0.8858, 0.8081], ["O", 0.6484, 0.6393, 0.6957], ["Al", 0.3988, 0.2487, 0.7937], ["O", 0.7153, 0.8964, 0.843], ["O", 0.3401, 0.1945, 0.9641], ["Al", 0.5051, 0.3354, 0.9377], ["O", 0.3446, 0.6589, 0.9614], ["O", 0.1508, 0.1555, 0.7017], ["O", 0.1549, 0.5287, 0.8578], ["O", 0.6588, 0.1584, 0.6974], ["O", 0.1605, 0.3224, 0.6522], ["O", 0.3733, 0.09, 0.8127], ["Al", 0.103, 0.5551, 0.8196], ["Al", 0.2765, 0.2009, 0.8875], ["O", 0.3851, 0.3764, 0.8636], ["Al", 0.7871, 0.0862, 0.8314], ["O", 0.7673, 0.3481, 0.7432], ["O", 0.9136, 0.4492, 0.8092], ["O", 0.8361, 0.7144, 0.9628], ["Al", 0.0785, 0.0176, 0.7304], ["Al", 0.9447, 0.147, 0.8916], ["O", 0.4461, 0.2058, 0.9028], ["O", 0.157, 0.585, 0.9211], ["O", 0.0131, 0.3325, 0.6948], ["O", 0.5271, 0.9873, 0.9616], ["Al", 0.9248, 0.4468, 0.7661], ["Ga", 0.5786, 0.4334, 0.8719], ["O", 0.177, 0.8161, 0.9638], ["O", 0.6339, 0.4839, 0.912], ["Al", 0.0774, 0.5838, 0.8868], ["O", 0.1015, 0.1808, 0.8699], ["Al", 0.2666, 0.7563, 0.9403], ["O", 0.838, 0.178, 0.964], ["Al", 0.3816, 0.5276, 0.9352], ["Al", 0.4924, 0.0373, 0.8232], ["O", 0.8894, 0.4969, 0.8959], ["Al", 0.3303, 0.5179, 0.867], ["Al", 0.8162, 0.6179, 0.9007], ["O", 0.3616, 0.8786, 0.7586], ["O", 0.6512, 0.8349, 0.6524], ["Ga", 0.0669, 0.2503, 0.7806], ["O", 0.7331, 0.6971, 0.8033], ["O", 0.8378, 0.0028, 0.9169], ["O", 0.2332, 0.0189, 0.8666], ["O", 0.6358, 0.3317, 0.9622], ["O", 0.8923, 0.8573, 0.7284], ["O", 0.8313, 0.147, 0.6519], ["O", 0.4823, 0.9597, 0.8606], ["Al", 0.6082, 0.3555, 0.7357], ["O", 0.1639, 0.7548, 0.8128], ["O", 0.1621, 0.815, 0.6535], ["Al", 0.4631, 0.045, 0.8965], ["O", 0.4358, 0.4358, 0.7916], ["O", 0.3269, 0.4892, 0.6931], ["O", 0.5145, 0.4998, 0.651], ["O", 0.4886, 0.8283, 0.6953], ["O", 0.156, 0.0677, 0.9157], ["O", 0.5361, 0.3378, 0.6987], ["Al", 0.675, 0.5073, 0.6728], ["Al", 0.7958, 0.7772, 0.8368], ["O", 0.8363, 0.0613, 0.7047], ["O", 0.3098, 0.3376, 0.9215], ["Ga", 0.4996, 0.665, 0.6806], ["O", 0.9962, 0.022, 0.6528], ["O", 0.1698, 0.9437, 0.7503], ["O", 0.9715, 0.3161, 0.7568], ["O", 0.6589, 0.3401, 0.6515], ["O", 0.9868, 0.4905, 0.9661], ["O", 0.6458, 0.1191, 0.9112], ["Ga", 0.784, 0.2892, 0.8909], ["Al", 0.627, 0.537, 0.7866], ["O", 0.4506, 0.6698, 0.7692], ["Al", 0.1365, 0.9026, 0.9007], ["Al", 0.7019, 0.0346, 0.9419], ["Al", 0.0438, 0.406, 0.9422], ["O", 0.8414, 0.6456, 0.6502], ["O", 0.359, 0.1907, 0.6537], ["Ga", 0.8431, 0.2547, 0.7172], ["Ga", 0.6604, 0.9959, 0.678], ["Al", 0.5227, 0.8241, 0.8422], ["O", 0.0383, 0.627, 0.7609], ["Al", 0.7851, 0.6715, 0.7214], ["O", 0.3054, 0.8939, 0.9127], ["O", 0.0138, 0.5073, 0.6513], ["O", 0.6767, 0.5377, 0.7492], ["O", 0.6165, 0.3752, 0.8019], ["O", 0.681, 0.9617, 0.7583]]}, "structure_after_r2scan": {"lattice_angstrom": [[9.228, 5.328, 0.0], [-9.228, 5.328, 0.0], [0.0, 0.0, 44.574]], "sites_fractional": [["Si", 0.0003, 0.4976, 0.6142], ["Si", 0.1642, 0.8303, 0.616], ["Si", 0.9969, 0.0013, 0.6169], ["Si", 0.1646, 0.3293, 0.6147], ["Si", 0.3307, 0.6654, 0.6145], ["Si", 0.335, 0.1697, 0.616], ["Si", 0.5015, 0.4988, 0.614], ["Si", 0.6647, 0.833, 0.6155], ["Si", 0.4983, 0.9998, 0.6141], ["Si", 0.6663, 0.3335, 0.6144], ["Si", 0.8345, 0.6643, 0.6139], ["Si", 0.8307, 0.161, 0.6152], ["C", 0.1656, 0.6659, 0.6003], ["C", 0.3307, 0.9997, 0.6021], ["C", 0.1671, 0.1652, 0.6015], ["C", 0.3324, 0.4984, 0.6015], ["C", 0.4977, 0.8324, 0.6009], ["C", 0.4998, 0.3325, 0.6001], ["C", 0.6674, 0.6671, 0.6011], ["C", 0.8309, 0.9969, 0.6005], ["C", 0.6662, 0.1661, 0.6012], ["C", 0.8337, 0.4973, 0.6001], ["C", 0.0001, 0.8346, 0.6021], ["C", 0.9984, 0.3299, 0.6013], ["Si", 0.1665, 0.6668, 0.5583], ["Si", 0.3323, 0.9999, 0.5589], ["Si", 0.1669, 0.1662, 0.5588], ["Si", 0.333, 0.4995, 0.5586], ["Si", 0.4996, 0.8333, 0.5585], ["Si", 0.4997, 0.333, 0.5582], ["Si", 0.6671, 0.6672, 0.5585], ["Si", 0.8328, 0.999, 0.5586], ["Si", 0.6668, 0.1666, 0.5585], ["Si", 0.8333, 0.4991, 0.5581], ["Si", 0.0002, 0.834, 0.559], ["Si", 0.9995, 0.3324, 0.5586], ["C", 0.1667, 0.5, 0.5443], ["C", 0.3333, 0.8333, 0.5443], ["C", 0.1667, 1.0, 0.5443], ["C", 0.3333, 0.3333, 0.5443], ["C", 0.5, 0.6667, 0.5443], ["C", 0.5, 0.1667, 0.5443], ["C", 0.6667, 0.5, 0.5443], ["C", 0.8333, 0.8333, 0.5443], ["C", 0.6667, 1.0, 0.5443], ["C", 0.8333, 0.3333, 0.5443], ["C", 0.0, 0.6667, 0.5443], ["C", 0.0, 0.1667, 0.5443], ["Si", 0.1667, 0.5, 0.5018], ["Si", 0.3333, 0.8333, 0.5018], ["Si", 0.1667, 1.0, 0.5018], ["Si", 0.3333, 0.3333, 0.5018], ["Si", 0.5, 0.6667, 0.5018], ["Si", 0.5, 0.1667, 0.5018], ["Si", 0.6667, 0.5, 0.5018], ["Si", 0.8333, 0.8333, 0.5018], ["Si", 0.6667, 1.0, 0.5018], ["Si", 0.8333, 0.3333, 0.5018], ["Si", 0.0, 0.6667, 0.5018], ["Si", 0.0, 0.1667, 0.5018], ["C", 0.1667, 0.6667, 0.4877], ["C", 0.3333, 0.0, 0.4877], ["C", 0.1667, 0.1667, 0.4877], ["C", 0.3333, 0.5, 0.4877], ["C", 0.5, 0.8333, 0.4877], ["C", 0.5, 0.3333, 0.4877], ["C", 0.6667, 0.6667, 0.4877], ["C", 0.8333, 0.0, 0.4877], ["C", 0.6667, 0.1667, 0.4877], ["C", 0.8333, 0.5, 0.4877], ["C", 0.0, 0.8333, 0.4877], ["C", 0.0, 0.3333, 0.4877], ["Si", 0.1667, 0.6667, 0.4453], ["Si", 0.3333, 0.0, 0.4453], ["Si", 0.1667, 0.1667, 0.4453], ["Si", 0.3333, 0.5, 0.4453], ["Si", 0.5, 0.8333, 0.4453], ["Si", 0.5, 0.3333, 0.4453], ["Si", 0.6667, 0.6667, 0.4453], ["Si", 0.8333, 0.0, 0.4453], ["Si", 0.6667, 0.1667, 0.4453], ["Si", 0.8333, 0.5, 0.4453], ["Si", 0.0, 0.8333, 0.4453], ["Si", 0.0, 0.3333, 0.4453], ["C", 1.0, 0.5, 0.4313], ["C", 0.1667, 0.8333, 0.4313], ["C", 0.0, 0.0, 0.4313], ["C", 0.1667, 0.3333, 0.4313], ["C", 0.3333, 0.6667, 0.4313], ["C", 0.3333, 0.1667, 0.4313], ["C", 0.5, 0.5, 0.4313], ["C", 0.6667, 0.8333, 0.4313], ["C", 0.5, 1.0, 0.4313], ["C", 0.6667, 0.3333, 0.4313], ["C", 0.8333, 0.6667, 0.4313], ["C", 0.8333, 0.1667, 0.4313], ["Si", 1.0, 0.5, 0.3889], ["Si", 0.1667, 0.8333, 0.3889], ["Si", 0.0, 0.0, 0.3889], ["Si", 0.1667, 0.3333, 0.3889], ["Si", 0.3333, 0.6667, 0.3889], ["Si", 0.3333, 0.1667, 0.3889], ["Si", 0.5, 0.5, 0.3889], ["Si", 0.6667, 0.8333, 0.3889], ["Si", 0.5, 1.0, 0.3889], ["Si", 0.6667, 0.3333, 0.3889], ["Si", 0.8333, 0.6667, 0.3889], ["Si", 0.8333, 0.1667, 0.3889], ["C", 0.1667, 0.6667, 0.3747], ["C", 0.3333, 0.0, 0.3747], ["C", 0.1667, 0.1667, 0.3747], ["C", 0.3333, 0.5, 0.3747], ["C", 0.5, 0.8333, 0.3747], ["C", 0.5, 0.3333, 0.3747], ["C", 0.6667, 0.6667, 0.3747], ["C", 0.8333, 0.0, 0.3747], ["C", 0.6667, 0.1667, 0.3747], ["C", 0.8333, 0.5, 0.3747], ["C", 0.0, 0.8333, 0.3747], ["C", 0.0, 0.3333, 0.3747], ["H", 0.1667, 0.6667, 0.3507], ["H", 0.3333, 0.0, 0.3507], ["H", 0.1667, 0.1667, 0.3507], ["H", 0.3333, 0.5, 0.3507], ["H", 0.5, 0.8333, 0.3507], ["H", 0.5, 0.3333, 0.3507], ["H", 0.6667, 0.6667, 0.3507], ["H", 0.8333, 0.0, 0.3507], ["H", 0.6667, 0.1667, 0.3507], ["H", 0.8333, 0.5, 0.3507], ["H", 0.0, 0.8333, 0.3507], ["H", 0.0, 0.3333, 0.3507], ["Si", 0.9976, 0.5009, 0.0009], ["Si", 0.168, 0.8303, 0.9995], ["Si", 0.0032, 0.0019, 0.0017], ["Si", 0.1624, 0.3316, 0.0023], ["Si", 0.3358, 0.6652, 0.9997], ["Si", 0.3382, 0.1703, 0.0009], ["Si", 0.4981, 0.4994, 0.999], ["Si", 0.6705, 0.8369, 0.9989], ["Si", 0.5057, 0.999, 0.9979], ["Si", 0.6627, 0.3347, 0.998], ["Si", 0.8334, 0.6741, 0.998], ["Si", 0.8323, 0.1681, 0.002], ["C", 0.1688, 0.6652, 0.0142], ["C", 0.337, 0.0007, 0.0123], ["C", 0.169, 0.1681, 0.0147], ["C", 0.332, 0.4983, 0.0136], ["C", 0.5016, 0.8323, 0.0134], ["C", 0.5008, 0.3366, 0.0145], ["C", 0.6641, 0.6674, 0.0129], ["C", 0.8351, 0.0015, 0.0145], ["C", 0.666, 0.1687, 0.0135], ["C", 0.8309, 0.5035, 0.0125], ["C", 0.0028, 0.8347, 0.0139], ["C", 0.9984, 0.3336, 0.0155], ["Si", 0.1672, 0.6664, 0.0564], ["Si", 0.3345, 0.0001, 0.0557], ["Si", 0.1671, 0.1667, 0.057], ["Si", 0.3334, 0.5, 0.0565], ["Si", 0.5003, 0.833, 0.056], ["Si", 0.5006, 0.3344, 0.0565], ["Si", 0.6658, 0.6665, 0.0558], ["Si", 0.8332, 0.9997, 0.0568], ["Si", 0.6659, 0.1671, 0.0561], ["Si", 0.8322, 0.5008, 0.0556], ["Si", 0.0004, 0.833, 0.0563], ["Si", 0.9995, 0.3333, 0.0573], ["C", 0.1667, 0.5, 0.0705], ["C", 0.3333, 0.8333, 0.0705], ["C", 0.1667, 1.0, 0.0705], ["C", 0.3333, 0.3333, 0.0705], ["C", 0.5, 0.6667, 0.0705], ["C", 0.5, 0.1667, 0.0705], ["C", 0.6667, 0.5, 0.0705], ["C", 0.8333, 0.8333, 0.0705], ["C", 0.6667, 1.0, 0.0705], ["C", 0.8333, 0.3333, 0.0705], ["C", 0.0, 0.6667, 0.0705], ["C", 0.0, 0.1667, 0.0705], ["Si", 0.1667, 0.5, 0.113], ["Si", 0.3333, 0.8333, 0.113], ["Si", 0.1667, 1.0, 0.113], ["Si", 0.3333, 0.3333, 0.113], ["Si", 0.5, 0.6667, 0.113], ["Si", 0.5, 0.1667, 0.113], ["Si", 0.6667, 0.5, 0.113], ["Si", 0.8333, 0.8333, 0.113], ["Si", 0.6667, 1.0, 0.113], ["Si", 0.8333, 0.3333, 0.113], ["Si", 0.0, 0.6667, 0.113], ["Si", 0.0, 0.1667, 0.113], ["C", 0.1667, 0.6667, 0.1271], ["C", 0.3333, 0.0, 0.1271], ["C", 0.1667, 0.1667, 0.1271], ["C", 0.3333, 0.5, 0.1271], ["C", 0.5, 0.8333, 0.1271], ["C", 0.5, 0.3333, 0.1271], ["C", 0.6667, 0.6667, 0.1271], ["C", 0.8333, 0.0, 0.1271], ["C", 0.6667, 0.1667, 0.1271], ["C", 0.8333, 0.5, 0.1271], ["C", 0.0, 0.8333, 0.1271], ["C", 0.0, 0.3333, 0.1271], ["Si", 0.1667, 0.6667, 0.1695], ["Si", 0.3333, 0.0, 0.1695], ["Si", 0.1667, 0.1667, 0.1695], ["Si", 0.3333, 0.5, 0.1695], ["Si", 0.5, 0.8333, 0.1695], ["Si", 0.5, 0.3333, 0.1695], ["Si", 0.6667, 0.6667, 0.1695], ["Si", 0.8333, 0.0, 0.1695], ["Si", 0.6667, 0.1667, 0.1695], ["Si", 0.8333, 0.5, 0.1695], ["Si", 0.0, 0.8333, 0.1695], ["Si", 0.0, 0.3333, 0.1695], ["C", 1.0, 0.5, 0.1835], ["C", 0.1667, 0.8333, 0.1835], ["C", 0.0, 0.0, 0.1835], ["C", 0.1667, 0.3333, 0.1835], ["C", 0.3333, 0.6667, 0.1835], ["C", 0.3333, 0.1667, 0.1835], ["C", 0.5, 0.5, 0.1835], ["C", 0.6667, 0.8333, 0.1835], ["C", 0.5, 1.0, 0.1835], ["C", 0.6667, 0.3333, 0.1835], ["C", 0.8333, 0.6667, 0.1835], ["C", 0.8333, 0.1667, 0.1835], ["Si", 1.0, 0.5, 0.2259], ["Si", 0.1667, 0.8333, 0.2259], ["Si", 0.0, 0.0, 0.2259], ["Si", 0.1667, 0.3333, 0.2259], ["Si", 0.3333, 0.6667, 0.2259], ["Si", 0.3333, 0.1667, 0.2259], ["Si", 0.5, 0.5, 0.2259], ["Si", 0.6667, 0.8333, 0.2259], ["Si", 0.5, 1.0, 0.2259], ["Si", 0.6667, 0.3333, 0.2259], ["Si", 0.8333, 0.6667, 0.2259], ["Si", 0.8333, 0.1667, 0.2259], ["C", 0.1667, 0.6667, 0.2401], ["C", 0.3333, 0.0, 0.2401], ["C", 0.1667, 0.1667, 0.2401], ["C", 0.3333, 0.5, 0.2401], ["C", 0.5, 0.8333, 0.2401], ["C", 0.5, 0.3333, 0.2401], ["C", 0.6667, 0.6667, 0.2401], ["C", 0.8333, 0.0, 0.2401], ["C", 0.6667, 0.1667, 0.2401], ["C", 0.8333, 0.5, 0.2401], ["C", 0.0, 0.8333, 0.2401], ["C", 0.0, 0.3333, 0.2401], ["H", 0.1667, 0.6667, 0.2641], ["H", 0.3333, 0.0, 0.2641], ["H", 0.1667, 0.1667, 0.2641], ["H", 0.3333, 0.5, 0.2641], ["H", 0.5, 0.8333, 0.2641], ["H", 0.5, 0.3333, 0.2641], ["H", 0.6667, 0.6667, 0.2641], ["H", 0.8333, 0.0, 0.2641], ["H", 0.6667, 0.1667, 0.2641], ["H", 0.8333, 0.5, 0.2641], ["H", 0.0, 0.8333, 0.2641], ["H", 0.0, 0.3333, 0.2641], ["O", 0.0879, 0.738, 0.8737], ["O", 0.9397, 0.1268, 0.8131], ["O", 0.4436, 0.2088, 0.7545], ["O", 0.3238, 0.6629, 0.6517], ["Al", 0.3208, 0.8217, 0.6796], ["O", 0.9341, 0.7935, 0.9112], ["O", 0.1999, 0.1906, 0.8], ["O", 0.8506, 0.5741, 0.6999], ["Al", 0.3607, 0.5409, 0.7971], ["O", 0.4959, 0.0068, 0.6515], ["O", 0.4138, 0.6031, 0.8992], ["O", 0.8328, 0.1717, 0.8651], ["O", 0.6991, 0.8664, 0.9618], ["O", 0.3632, 0.003, 0.6976], ["Al", 0.1806, 0.1737, 0.9461], ["Al", 0.8211, 0.9715, 0.7398], ["Ga", 0.361, 0.0238, 0.7376], ["Al", 0.9888, 0.1587, 0.6758], ["Al", 0.1684, 0.7862, 0.7704], ["Al", 0.8663, 0.8691, 0.9413], ["Al", 0.5123, 0.1705, 0.6758], ["O", 0.4168, 0.6244, 0.836], ["Al", 0.0018, 0.6429, 0.6735], ["O", 0.9974, 0.0808, 0.7552], ["Al", 0.1589, 0.4933, 0.6794], ["O", 0.1706, 0.4512, 0.8], ["O", 0.1398, 0.315, 0.9642], ["O", 0.9658, 0.2948, 0.9111], ["Ga", 0.0773, 0.0905, 0.8311], ["O", 0.6755, 0.1481, 0.8168], ["Ga", 0.3079, 0.3062, 0.6805], ["O", 0.9836, 0.8843, 0.8339], ["O", 0.736, 0.6245, 0.8644], ["Al", 0.4995, 0.8389, 0.7694], ["O", 0.667, 0.3207, 0.8601], ["Al", 0.133, 0.8524, 0.8418], ["O", 0.4791, 0.4876, 0.9613], ["O", 0.015, 0.0162, 0.9643], ["O", 0.1613, 0.6575, 0.6949], ["Al", 0.7267, 0.3317, 0.8223], ["O", 0.4892, 0.8772, 0.8087], ["O", 0.6443, 0.6346, 0.6958], ["Al", 0.3924, 0.2396, 0.7934], ["O", 0.7081, 0.8868, 0.8437], ["O", 0.3383, 0.1912, 0.964], ["Al", 0.5032, 0.3352, 0.9383], ["O", 0.344, 0.6578, 0.9616], ["O", 0.147, 0.151, 0.7016], ["O", 0.1478, 0.5163, 0.8578], ["O", 0.6543, 0.1542, 0.6972], ["O", 0.1566, 0.3207, 0.6523], ["O", 0.3712, 0.0842, 0.8124], ["Al", 0.0969, 0.5437, 0.8198], ["Al", 0.2695, 0.193, 0.8872], ["O", 0.3785, 0.366, 0.8633], ["Al", 0.7805, 0.0759, 0.8314], ["O", 0.7615, 0.3429, 0.7429], ["O", 0.9075, 0.4402, 0.8093], ["O", 0.8328, 0.7097, 0.9628], ["Al", 0.0737, 0.0113, 0.73], ["Al", 0.9401, 0.1398, 0.8912], ["O", 0.4427, 0.2033, 0.9024], ["O", 0.1709, 0.5936, 0.9192], ["O", 0.0086, 0.3283, 0.695], ["O", 0.5297, 0.987, 0.962], ["Al", 0.9182, 0.4389, 0.7662], ["Ga", 0.5712, 0.4224, 0.8725], ["O", 0.1724, 0.8112, 0.9637], ["O", 0.6317, 0.4779, 0.9122], ["Al", 0.0755, 0.5747, 0.8875], ["O", 0.0941, 0.1699, 0.8695], ["Al", 0.2614, 0.7513, 0.9399], ["O", 0.8375, 0.1755, 0.9642], ["Al", 0.366, 0.5215, 0.9345], ["Al", 0.4869, 0.0284, 0.8234], ["O", 0.8854, 0.4877, 0.8954], ["Al", 0.3251, 0.5088, 0.867], ["Al", 0.8131, 0.6102, 0.9001], ["O", 0.3567, 0.8731, 0.7592], ["O", 0.6489, 0.8318, 0.6523], ["Ga", 0.0581, 0.2403, 0.7807], ["O", 0.7202, 0.6871, 0.8036], ["O", 0.8333, 0.997, 0.9171], ["O", 0.2242, 0.0095, 0.866], ["O", 0.6342, 0.3279, 0.9622], ["O", 0.8874, 0.8509, 0.7279], ["O", 0.828, 0.1444, 0.6518], ["O", 0.4785, 0.9533, 0.8611], ["Al", 0.6019, 0.3486, 0.7353], ["O", 0.1562, 0.7441, 0.813], ["O", 0.1596, 0.8116, 0.6533], ["Al", 0.4606, 0.0421, 0.8967], ["O", 0.4293, 0.4261, 0.791], ["O", 0.3233, 0.4853, 0.6929], ["O", 0.5126, 0.499, 0.6509], ["O", 0.4857, 0.8244, 0.6951], ["O", 0.1523, 0.0599, 0.9156], ["O", 0.5306, 0.3329, 0.6984], ["Al", 0.6713, 0.5037, 0.6724], ["Al", 0.7868, 0.767, 0.837], ["O", 0.8315, 0.0566, 0.7045], ["O", 0.2977, 0.3304, 0.921], ["Ga", 0.4967, 0.6611, 0.68], ["O", 0.9936, 0.0206, 0.6526], ["O", 0.1639, 0.9353, 0.7498], ["O", 0.9611, 0.3053, 0.757], ["O", 0.6555, 0.337, 0.6514], ["O", 0.9921, 0.4817, 0.9651], ["O", 0.6431, 0.1135, 0.9115], ["Ga", 0.7799, 0.2821, 0.8903], ["Al", 0.6205, 0.5266, 0.7867], ["O", 0.4348, 0.6589, 0.7688], ["Al", 0.133, 0.8948, 0.9007], ["Al", 0.6963, 0.0247, 0.9417], ["Al", 0.9926, 0.3385, 0.9485], ["O", 0.8381, 0.6422, 0.6503], ["O", 0.3555, 0.1877, 0.6536], ["Ga", 0.8382, 0.2496, 0.7171], ["Ga", 0.6564, 0.992, 0.6776], ["Al", 0.515, 0.8135, 0.843], ["O", 0.0331, 0.6189, 0.761], ["Al", 0.78, 0.6646, 0.7214], ["O", 0.3042, 0.8957, 0.9133], ["O", 0.012, 0.5045, 0.6512], ["O", 0.6703, 0.5305, 0.749], ["O", 0.6121, 0.3663, 0.8015], ["O", 0.6739, 0.9492, 0.7582]]}, "definitions": "The barrier for holes is the channel's valence edge less the insulator's, and that for electrons is the insulator's conduction edge less the channel's. By our own rule, the glass's valence edge passes over one filled level for every 20 anions, which in oxides usually puts it 0.2 to 0.7 eV under the highest, and with nitrogen can put it further. Its conduction edge passes over up to as many empty levels that are spread over fewer than ten atoms.", "run_times": ["r²SCAN and HSE06 on the channel's crystal (8 atoms): 8 s on 16 vCPUs (Intel Xeon).", "melt, quench and vibrations of the glass with PET-MAD, 6 runs (125 atoms): 2,874 to 4,564 s each on 4 vCPUs (AMD EPYC).", "r²SCAN relaxation of the glass in the DFT code, 6 runs (125 atoms): 117 to 201 s each on 16 vCPUs (AMD EPYC).", "levels of the glass in the DFT code, once with HSE06 and twice with dielectric-dependent PBE0, 6 runs (125 atoms): 174 to 413 s each on 16 vCPUs (AMD EPYC, Intel Xeon).", "melt and quench of the insulator on the channel with PET-MAD, 10 runs (295 atoms): 849 to 2,560 s each on 16 vCPUs (AMD EPYC, Intel Xeon).", "r²SCAN relaxation of the stack in the DFT code, 10 runs (391 atoms): 155 to 551 s each on 16 vCPUs (AMD EPYC, Intel Xeon)."]}